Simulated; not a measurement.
{"formula": "BaHgNiF6", "space_group": "P-31c", "property": "electric field gradients and quadrupole couplings", "method": {"name": "r²SCAN+U (U = 2.4 eV on Ni)", "program": "our DFT code", "known_error": "These runs use our DFT code's usual PAW data, as the ground state did."}, "notes": ["The gradients are for atoms at rest. Vzz is the tensor's principal value of largest size. A coupling is the size of eQVzz/h, for the isotope's tabulated quadrupole moment Q (Stone, IAEA, INDC(NDS)-0833, 2021).", "Spin–orbit coupling is left out, which can move the gradients at and beside Hg. In our tests it moved some heavy elements' by next to nothing, and Bi's in Bi₂Se₃ by over half.", "We haven't compared a gradient at Hg with measurement, so the known error doesn't cover it.", "The gradients are those of the magnetic state, whose order, uneven filling of the orbitals or slight distortion can give a site a gradient or an asymmetry that the structure's symmetry forbids. Where it makes a site's atoms differ, the largest is given. An NQR line leaves out the hyperfine field of that order, which would split it.", "The remaining notes are on the crystal's structure and ground state.", "In our tests on five chlorides and bromides, the gap in r²SCAN with a U was up to 1.5 eV too narrow. We have tested no fluoride, whose gap may be several eV too narrow.", "r²SCAN+U can choose the wrong magnetic order, or give one to a crystal that really has none."], "caution": "The crystal's structure or ground state is in some doubt; see the notes after the results.", "structure": {"cell": {"a": 5.719, "c": 10.859}, "sites": [["Ba", "2b", 0, 0, 0], ["Hg", "2c", "1/3", "2/3", 0.25], ["Ni", "2d", "2/3", "1/3", 0.25], ["F", "12i", 0.0386, 0.3832, 0.6446]], "relaxed_in": "r²SCAN+U (U = 2.4 eV on Ni)", "starting_structure": "a calculated one from the Alexandria database"}, "values": {"sites": {"Ba": {"Vzz_1e21_V_per_m2": -2.93, "asymmetry": 0.0, "isotope": "137Ba", "quadrupole_coupling_size_MHz": 16.7, "highest_NQR_line_MHz": 8.35}, "Hg": {"Vzz_1e21_V_per_m2": 11.5, "asymmetry": 0.0, "Vzz_axis": "along c", "isotope": "201Hg", "quadrupole_coupling_size_MHz": 108, "highest_NQR_line_MHz": 53.8}, "Ni": {"Vzz_1e21_V_per_m2": -0.016, "asymmetry": 0.0, "isotope": "61Ni", "quadrupole_coupling_size_MHz": 0.063, "highest_NQR_line_MHz": 0.031}, "F": {"Vzz_1e21_V_per_m2": -6.23, "asymmetry": 0.51}}}, "ground_state": {"method": "r²SCAN+U", "program": "our DFT code", "energy_above_hull_meV_per_atom": 55, "magnetic_order": "ferromagnetic", "kind_of_order_is_decided_in_this_method": false}, "notes_on_the_results": {"notes": ["The gradient at Ni is less sure than the known error says. In our repeats of gradients over 0.3 × 10²¹ V/m² that passed our other checks, our DFT code's and VASP's sizes differed by over a quarter at 17 of 48 sites of Ni, against 4% of the sites of most other elements.", "The remaining notes are on the crystal's structure and ground state.", "The magnetic order is undecided, since the lowest states are too close to rank with confidence."]}, "run_times": {"this_property": ["Our DFT code, r²SCAN+U single point with electric field gradients (18 atoms, 196 k-points, spin-polarised): 1.7 min on 4 vCPUs (Intel Xeon)."]}}